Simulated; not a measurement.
{"material": "amorphous Zn₆₁Ga₂₂In₁₇ oxide", "family": "amorphous oxide semiconductors", "design": {"base": "Zn", "second": "In", "second_percent": 17, "third": "Ga", "third_percent": 22, "fourth": null, "fourth_percent": 0}, "nominal_atomic_percent": {"Ga": 10.02, "In": 7.74, "O": 54.44, "Zn": 27.79}, "method": "One cell of this glass, which learned potentials quenched from the melt and DFT then relaxed. One cell's values scatter about the glass's. Springs kept the hot anions from pairing. So fast a quench leaves more disorder than a real glass has, and the composition may really crystallise or unmix. VASP then calculated the cells in r²SCAN+rVV10 at one k-point, without spin. A cell counts as relaxed if no force is over 0.15 eV/Å. A learned potential proposes how the ions follow a strain or a field, and directions in which it slides are pinned. That can leave one cell's modulus a fifth too high. The moduli are Voigt's averages, an upper bound. Neighbours are counted within 1.32 times the cation's usual distance to its three nearest anions, and their means are over the cations. The mean bond length averages each kind of bond's median. The formation energy is from the elements' crystals and molecules, whose runs had their own cutoff and k-meshes, with no correction. The electrons' responses are plain r²SCAN's. The spectrum is of independent electrons on a finer mesh, with the empty bands raised by HSE06's shift. Tauc's line is fitted where α is 30,000 to 200,000 per cm, and no gap is given where it ends well below the cells' lowest transitions. The index is at 633 nm, from ε∞ in a finite field, with that spectrum's dispersion.", "check_against_measurements": {"summary": "Against measurements on dense films and bulk glasses of oxides and oxynitrides, this method's mean error, and its root-mean-square error in a change, were: density 1% low and 5% (45 cases); Young's modulus 18% low and 21% (29 cases); index 1% high and 3% (34 cases); dielectric constant κ 3% low and 37% (76 cases); Tauc gap 13% low and 23% (31 cases, and 1 with no value). Over amorphous materials of all sorts, they were 1% high and 2% for 50 bond lengths, and 1% high and 13% for 53 coordination numbers. No formation energy or thermal conductivity was compared.", "properties": {"density": {"bar": "met", "least_change_taken_as_resolved": "12%"}, "Young's modulus": {"bar": "missed, with an error in a change of 21% (23% among films), against a bar of 11% and 64% for predicting no change", "least_change_taken_as_resolved": "26%"}, "refractive index": {"bar": "missed, with an error in a change of 4.1% among films, against a bar of 3.5% and 19% for predicting no change", "least_change_taken_as_resolved": "7%"}, "dielectric constant κ": {"bar": "missed, with an error in a change of 37% (45% among films), against a bar of 15% and 90% for predicting no change", "least_change_taken_as_resolved": "57%"}, "mean bond length": {"bar": "missed, with an error in a change of 2.7% among films, against a bar of 2% and 22% for predicting no change", "least_change_taken_as_resolved": "4%"}, "mean coordination number": {"bar": "missed, with an error in a change of 13% (15% among films), against a bar of 10% and 69% for predicting no change", "least_change_taken_as_resolved": "17%"}}}, "atoms_in_the_cell": {"Ga": 11, "In": 7, "O": 55, "Zn": 28}, "density_g_per_cm3": 5.85, "youngs_modulus_gpa": 99.942, "mean_coordination": 4.478, "mean_bond_length_angstrom": 1.996, "formation_energy_ev_per_atom": -1.708, "bulk_modulus_gpa": 107.877, "shear_modulus_gpa": 37.137, "failures": [], "structure_from_the_learned_potential": {"cubic_cell_side_angstrom": 10.795, "positions_angstrom": {"Ga": [[9.947, 6.038, 8.001], [3.146, 4.946, 1.602], [4.704, 8.132, 8.906], [3.373, 2.75, 10.172], [3.192, 6.573, 5.604], [1.911, 1.466, 4.791], [6.269, 3.023, 6.435], [6.074, 1.887, 9.229], [6.982, 9.583, 5.066], [2.454, 7.879, 0.653], [8.341, 0.886, 7.31]], "In": [[4.002, 9.576, 6.303], [0.958, 8.1, 4.19], [9.911, 10.718, 3.978], [6.444, 6.346, 6.087], [8.209, 6.28, 2.809], [9.929, 8.862, 0.47], [1.4, 0.189, 1.635]], "O": [[9.101, 5.631, 9.615], [10.039, 6.853, 3.693], [3.22, 3.533, 8.498], [8.32, 10.366, 0.72], [5.337, 1.85, 7.517], [3.128, 7.291, 9.795], [1.445, 1.626, 8.422], [3.441, 6.737, 1.755], [7.626, 0.974, 9.031], [4.677, 1.463, 10.292], [1.022, 4.664, 9.892], [2.914, 8.329, 4.96], [2.701, 0.478, 6.208], [2.388, 3.09, 5.588], [8.076, 2.532, 6.515], [8.614, 6.223, 6.706], [7.513, 5.07, 4.514], [9.922, 2.418, 10.48], [0.18, 1.137, 5.262], [5.259, 10.146, 4.795], [4.651, 5.632, 4.975], [5.849, 6.725, 9.923], [7.814, 10.054, 6.623], [3.234, 9.236, 8.147], [1.668, 6.007, 4.624], [2.607, 0.821, 3.272], [0.656, 7.42, 0.624], [0.299, 9.47, 2.732], [3.017, 9.566, 1.261], [2.288, 2.062, 0.723], [10.323, 3.957, 4.437], [9.253, 4.738, 1.582], [7.737, 2.46, 2.242], [9.967, 0.164, 7.888], [7.813, 10.573, 3.668], [6.824, 3.517, 9.988], [10.317, 9.084, 5.466], [2.573, 6.159, 7.278], [10.571, 4.437, 7.248], [6.099, 4.643, 7.332], [5.255, 7.815, 7.09], [6.394, 5.487, 1.902], [1.333, 4.617, 1.801], [5.158, 0.654, 2.146], [8.301, 7.675, 1.232], [0.063, 7.606, 7.916], [7.329, 7.816, 4.684], [10.404, 1.403, 2.386], [3.944, 4.456, 10.771], [0.458, 10.338, 10.713], [5.681, 2.784, 4.686], [8.718, 8.579, 9.373], [5.581, 8.685, 1.98], [5.57, 9.503, 9.803], [4.036, 3.813, 2.772]], "Zn": [[4.364, 9.78, 3.038], [8.914, 4.266, 5.761], [4.7, 10.413, 0.442], [0.846, 0.401, 6.972], [3.795, 1.99, 2.195], [7.23, 3.941, 1.113], [5.889, 4.545, 3.547], [8.777, 3.741, 9.747], [0.003, 0.897, 9.519], [5.337, 6.987, 1.134], [0.999, 3.455, 8.382], [9.545, 9.048, 7.608], [7.416, 9.953, 9.753], [6.491, 1.397, 3.356], [1.016, 4.506, 5.739], [5.617, 4.931, 9.215], [1.91, 7.857, 8.15], [10.63, 5.693, 0.346], [7.758, 7.056, 10.125], [3.321, 1.97, 7.349], [7.305, 9.37, 2.003], [9.494, 3.124, 2.945], [2.774, 5.409, 9.161], [0.349, 5.308, 3.251], [0.692, 3.226, 0.597], [9.172, 7.501, 5.363], [8.919, 1.312, 1.049], [3.885, 3.817, 4.75]]}}, "structure_relaxed_by_dft": {"cubic_cell_side_angstrom": 10.671, "positions_angstrom": {"Ga": [[9.971, 6.017, 8.128], [2.906, 4.835, 1.597], [4.756, 7.988, 8.785], [3.199, 2.631, 9.979], [3.88, 7.104, 5.852], [1.138, 2.142, 4.719], [6.231, 2.783, 6.241], [5.882, 1.701, 9.014], [7.026, 9.342, 5.042], [2.367, 7.764, 0.618], [8.504, 0.762, 7.222]], "In": [[4.077, 10.391, 6.355], [1.249, 7.933, 3.889], [9.826, 10.582, 3.732], [6.756, 6.106, 6.067], [8.127, 6.158, 2.86], [9.86, 8.742, 0.512], [1.481, 0.156, 1.628]], "O": [[8.847, 5.467, 9.533], [10.039, 6.705, 3.669], [3.788, 3.721, 8.338], [8.255, 10.206, 0.735], [5.188, 1.536, 7.233], [3.091, 7.319, 9.62], [1.756, 2.105, 8.769], [3.284, 6.619, 1.781], [7.555, 0.923, 8.874], [4.504, 1.306, 10.104], [0.792, 5.189, 9.281], [3.166, 8.476, 4.724], [2.338, 0.786, 6.249], [2.173, 3.425, 5.645], [8.047, 2.308, 6.388], [8.617, 6.703, 6.913], [7.728, 4.798, 4.526], [9.89, 2.465, 10.055], [10.371, 1.112, 5.305], [5.384, 10.095, 4.846], [4.839, 5.743, 4.94], [5.702, 6.491, 9.801], [7.919, 9.786, 6.577], [3.458, 9.119, 7.798], [1.819, 5.941, 4.433], [2.033, 1.144, 3.461], [0.607, 7.236, 0.653], [0.272, 9.292, 2.536], [2.97, 9.359, 1.374], [2.268, 1.994, 0.852], [10.429, 3.463, 4.169], [8.968, 4.589, 1.546], [7.479, 2.27, 2.022], [10.094, 0.02, 7.832], [7.767, 10.338, 3.598], [6.558, 3.344, 9.842], [10.631, 9.003, 5.232], [2.682, 6.3, 7.064], [10.342, 4.453, 7.0], [6.374, 4.373, 7.181], [5.361, 7.476, 7.01], [6.246, 5.352, 2.043], [1.07, 4.531, 1.648], [4.803, 0.514, 2.319], [8.217, 7.516, 1.289], [0.183, 7.62, 7.802], [7.431, 7.609, 4.562], [10.198, 1.421, 2.086], [3.539, 4.368, 10.647], [0.628, 10.108, 10.529], [5.702, 2.61, 4.506], [8.608, 8.372, 9.418], [5.503, 8.499, 1.98], [5.521, 9.358, 9.753], [3.799, 3.839, 2.873]], "Zn": [[4.287, 9.337, 3.225], [9.081, 3.787, 5.608], [4.629, 10.246, 0.566], [0.722, 10.425, 6.37], [3.578, 1.958, 2.561], [6.941, 3.871, 1.05], [5.781, 4.358, 3.659], [8.42, 3.604, 9.467], [0.452, 0.768, 9.265], [5.192, 6.782, 1.183], [0.44, 3.449, 8.551], [9.261, 8.73, 7.653], [7.351, 9.805, 9.682], [6.356, 1.184, 3.282], [1.323, 5.195, 6.224], [5.421, 4.745, 8.875], [1.954, 7.998, 8.067], [10.416, 5.503, 0.372], [7.583, 6.869, 10.126], [3.028, 2.416, 7.138], [7.236, 9.156, 1.995], [9.085, 3.053, 2.83], [2.745, 5.387, 9.019], [0.387, 5.099, 3.365], [0.494, 2.819, 0.98], [9.374, 7.465, 5.322], [8.713, 1.343, 0.711], [3.313, 4.587, 4.584]]}}, "run_times": ["melt and quench on the learned potential PET-MAD-S 1.6 (with VASP's single points, to correct its pressure), 6 runs (101 atoms): 2,079 to 4,930 s each on 16 vCPUs (AMD EPYC, Intel Xeon).", "r²SCAN+rVV10 relaxation in VASP, 6 runs (101 atoms): 790 to 6,403 s each on 16 vCPUs (AMD EPYC, Intel Xeon).", "r²SCAN response to a field in VASP, 4 runs (101 atoms): 2,654 to 3,382 s each on 16 vCPUs (AMD EPYC).", "r²SCAN+rVV10 force constants in VASP, 4 runs (101 atoms): 1,655 to 2,591 s each on 16 vCPUs (AMD EPYC, Intel Xeon).", "r²SCAN+rVV10 elastic constants in VASP, 6 runs (101 atoms): 3,072 to 3,602 s each on 16 vCPUs (AMD EPYC).", "HSE06 levels in VASP, 4 runs (101 atoms): 397 to 680 s each on 16 vCPUs (AMD EPYC, Intel Xeon).", "r²SCAN optical spectrum in VASP, 4 runs (101 atoms): 1,885 to 3,073 s each on 16 vCPUs (AMD EPYC)."]}